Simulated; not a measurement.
{"material": "amorphous Ge₅₀Si₅₀ oxide", "family": "silicate glasses and oxynitrides", "design": {"base": "Si", "second": "Ge", "second_percent": 50, "third": null, "third_percent": 0, "fourth": null, "fourth_percent": 0, "nitrogen": 0}, "nominal_atomic_percent": {"Ge": 16.67, "O": 66.67, "Si": 16.67}, "method": "One cell of this glass, which learned potentials quenched from the melt and DFT then relaxed. One cell's values scatter about the glass's. Springs kept the hot anions from pairing. So fast a quench leaves more disorder than a real glass has, and the composition may really crystallise or unmix. VASP then calculated the cells in r²SCAN+rVV10 at one k-point, without spin. A cell counts as relaxed if no force is over 0.15 eV/Å. A learned potential proposes how the ions follow a strain or a field, and directions in which it slides are pinned. That can leave one cell's modulus a fifth too high. The moduli are Voigt's averages, an upper bound. Neighbours are counted within 1.32 times the cation's usual distance to its three nearest anions, and their means are over the cations. The mean bond length averages each kind of bond's median. The formation energy is from the elements' crystals and molecules, whose runs had their own cutoff and k-meshes, with no correction. The electrons' responses are plain r²SCAN's. The spectrum is of independent electrons on a finer mesh, with the empty bands raised by HSE06's shift. Tauc's line is fitted where α is 30,000 to 200,000 per cm, and no gap is given where it ends well below the cells' lowest transitions. The index is at 633 nm, from ε∞ in a finite field, with that spectrum's dispersion.", "check_against_measurements": {"summary": "Against measurements on dense films and bulk glasses of oxides and oxynitrides, this method's mean error, and its root-mean-square error in a change, were: density 1% low and 5% (45 cases); Young's modulus 18% low and 21% (29 cases); index 1% high and 3% (34 cases); dielectric constant κ 3% low and 37% (76 cases); Tauc gap 13% low and 23% (31 cases, and 1 with no value). Over amorphous materials of all sorts, they were 1% high and 2% for 50 bond lengths, and 1% high and 13% for 53 coordination numbers. No formation energy or thermal conductivity was compared.", "properties": {"density": {"bar": "met", "least_change_taken_as_resolved": "12%"}, "Young's modulus": {"bar": "missed, with an error in a change of 21% (23% among films), against a bar of 11% and 64% for predicting no change", "least_change_taken_as_resolved": "26%"}, "refractive index": {"bar": "missed, with an error in a change of 4.1% among films, against a bar of 3.5% and 19% for predicting no change", "least_change_taken_as_resolved": "7%"}, "dielectric constant κ": {"bar": "missed, with an error in a change of 37% (45% among films), against a bar of 15% and 90% for predicting no change", "least_change_taken_as_resolved": "45%"}, "Tauc gap": {"bar": "missed, with an error in a change of 23%, against a bar of 9% and 39% for predicting no change", "least_change_taken_as_resolved": "26%"}, "mean bond length": {"bar": "missed, with an error in a change of 2.7% among films, against a bar of 2% and 22% for predicting no change", "least_change_taken_as_resolved": "4%"}, "mean coordination number": {"bar": "missed, with an error in a change of 13% (15% among films), against a bar of 10% and 69% for predicting no change", "least_change_taken_as_resolved": "17%"}}}, "atoms_in_the_cell": {"Ge": 17, "O": 68, "Si": 17}, "density_g_per_cm3": 2.864, "youngs_modulus_gpa": 55.297, "mean_coordination": 4.029, "mean_bond_length_angstrom": 1.689, "formation_energy_ev_per_atom": -2.318, "static_dielectric_constant": 4.512, "refractive_index": 1.525, "tauc_gap_ev": 5.704, "bulk_modulus_gpa": 33.733, "shear_modulus_gpa": 22.537, "electronic_dielectric_constant": 2.292, "hse06_gap_between_levels_at_gamma_ev": 5.605, "failures": [], "structure_from_the_learned_potential": {"cubic_cell_side_angstrom": 11.797, "positions_angstrom": {"Ge": [[6.12, 2.776, 7.286], [6.285, 8.155, 9.854], [10.633, 4.02, 4.417], [4.33, 9.151, 2.131], [1.557, 5.478, 0.021], [3.802, 4.317, 2.203], [3.783, 0.3, 9.719], [3.302, 7.571, 9.879], [0.633, 4.164, 9.095], [7.739, 2.973, 4.71], [4.58, 2.882, 4.637], [0.983, 0.809, 8.405], [9.859, 8.386, 7.104], [0.819, 7.175, 8.778], [6.989, 9.173, 7.066], [5.972, 9.936, 4.464], [2.956, 1.402, 2.637]], "O": [[3.627, 2.67, 1.62], [11.508, 7.556, 10.068], [9.273, 7.708, 11.451], [3.12, 0.016, 1.638], [5.485, 9.534, 0.909], [11.661, 7.157, 7.292], [2.184, 8.257, 8.714], [3.134, 11.046, 10.93], [1.213, 4.081, 10.762], [8.899, 4.15, 4.178], [4.75, 7.524, 2.601], [2.707, 0.475, 8.347], [6.64, 6.463, 10.317], [9.328, 5.632, 1.353], [3.891, 1.347, 4.123], [9.256, 8.143, 2.31], [8.636, 1.441, 0.559], [6.181, 3.047, 3.938], [6.492, 11.76, 0.096], [0.417, 11.565, 9.667], [7.139, 6.99, 1.288], [5.313, 11.435, 9.257], [7.155, 9.405, 10.699], [11.29, 4.707, 2.97], [5.391, 5.053, 2.062], [8.065, 10.122, 1.253], [2.102, 6.962, 11.047], [11.597, 11.599, 4.522], [9.389, 6.624, 6.9], [10.565, 9.962, 10.932], [10.866, 4.809, 8.461], [8.442, 1.452, 4.237], [11.028, 9.597, 6.444], [11.753, 5.738, 0.634], [3.567, 4.146, 3.951], [7.798, 0.653, 9.786], [5.849, 3.452, 8.853], [10.951, 0.836, 11.596], [4.923, 4.297, 11.091], [4.639, 2.978, 6.372], [9.437, 11.648, 5.997], [4.19, 6.131, 9.425], [7.487, 3.408, 6.406], [9.546, 8.683, 8.837], [0.128, 0.27, 7.01], [2.832, 9.32, 1.259], [6.511, 1.106, 7.464], [7.417, 10.559, 8.013], [5.605, 9.206, 5.994], [4.488, 10.15, 3.566], [4.759, 6.681, 0.166], [9.053, 10.649, 3.599], [10.598, 1.139, 2.391], [11.17, 4.899, 5.818], [10.516, 3.297, 0.85], [0.881, 10.81, 0.414], [0.744, 2.549, 8.476], [1.279, 1.54, 3.034], [6.587, 2.457, 11.198], [6.878, 11.357, 4.942], [11.206, 2.398, 4.663], [4.599, 8.71, 10.079], [6.609, 7.917, 8.177], [4.1, 1.93, 10.278], [7.034, 8.992, 3.444], [1.566, 5.574, 8.578], [8.442, 8.907, 6.163], [2.536, 5.221, 1.437]], "Si": [[8.399, 9.472, 2.696], [5.591, 6.587, 1.567], [8.768, 7.126, 1.107], [2.479, 10.773, 0.588], [10.19, 1.701, 0.929], [6.768, 0.056, 8.659], [11.004, 11.182, 6.014], [10.725, 5.742, 7.11], [11.628, 1.185, 3.655], [11.568, 11.227, 11.1], [8.455, 11.7, 4.706], [6.786, 10.189, 0.284], [10.715, 4.805, 1.45], [5.344, 2.951, 10.321], [7.455, 1.122, 11.319], [5.194, 5.808, 10.656], [10.189, 8.488, 10.329]]}}, "structure_relaxed_by_dft": {"cubic_cell_side_angstrom": 11.753, "positions_angstrom": {"Ge": [[6.098, 2.787, 7.277], [6.293, 8.109, 9.821], [10.615, 4.0, 4.396], [4.295, 9.11, 2.132], [1.563, 5.491, 0.024], [3.798, 4.296, 2.184], [3.777, 0.262, 9.673], [3.297, 7.581, 9.824], [0.64, 4.153, 9.065], [7.716, 2.976, 4.696], [4.555, 2.873, 4.632], [0.995, 0.793, 8.359], [9.83, 8.332, 7.072], [0.817, 7.164, 8.729], [6.981, 9.132, 7.038], [5.93, 9.916, 4.459], [2.972, 1.375, 2.61]], "O": [[3.639, 2.65, 1.592], [11.47, 7.537, 10.031], [9.232, 7.667, 11.413], [3.152, 11.748, 1.6], [5.451, 9.481, 0.903], [11.58, 7.133, 7.26], [2.177, 8.258, 8.651], [3.111, 10.948, 10.864], [1.234, 4.083, 10.727], [8.881, 4.148, 4.157], [4.722, 7.488, 2.618], [2.715, 0.448, 8.291], [6.617, 6.411, 10.295], [9.284, 5.601, 1.368], [3.883, 1.326, 4.111], [9.229, 8.109, 2.321], [8.59, 1.452, 0.573], [6.157, 3.031, 3.925], [6.444, 11.719, 0.102], [0.422, 11.497, 9.615], [7.108, 6.986, 1.289], [5.313, 11.364, 9.222], [7.154, 9.368, 10.666], [11.281, 4.681, 2.949], [5.393, 5.024, 2.048], [8.029, 10.093, 1.264], [2.1, 6.977, 11.002], [11.556, 11.534, 4.485], [9.313, 6.57, 6.886], [10.503, 9.929, 10.895], [10.814, 4.778, 8.451], [8.426, 1.461, 4.209], [10.996, 9.558, 6.421], [11.706, 5.746, 0.623], [3.541, 4.13, 3.932], [7.765, 0.671, 9.762], [5.81, 3.454, 8.848], [10.896, 0.85, 11.518], [4.831, 4.282, 11.068], [4.609, 2.984, 6.369], [9.405, 11.622, 5.988], [4.166, 6.122, 9.381], [7.477, 3.411, 6.398], [9.491, 8.638, 8.802], [0.135, 0.284, 6.961], [2.794, 9.256, 1.256], [6.484, 1.11, 7.435], [7.426, 10.522, 7.977], [5.575, 9.178, 5.992], [4.447, 10.129, 3.557], [4.727, 6.672, 0.176], [9.024, 10.607, 3.606], [10.559, 1.134, 2.369], [11.14, 4.87, 5.807], [10.488, 3.293, 0.826], [0.867, 10.793, 0.417], [0.766, 2.534, 8.46], [1.287, 1.511, 2.983], [6.532, 2.466, 11.189], [6.842, 11.338, 4.931], [11.19, 2.377, 4.641], [4.614, 8.7, 10.018], [6.623, 7.862, 8.147], [4.063, 1.895, 10.25], [6.991, 8.964, 3.44], [1.561, 5.562, 8.519], [8.424, 8.869, 6.112], [2.526, 5.218, 1.447]], "Si": [[8.366, 9.436, 2.703], [5.568, 6.567, 1.574], [8.736, 7.096, 1.116], [2.464, 10.71, 0.576], [10.15, 1.704, 0.914], [6.759, 0.056, 8.623], [10.968, 11.134, 5.981], [10.654, 5.7, 7.095], [11.597, 1.166, 3.623], [11.513, 11.188, 11.048], [8.423, 11.67, 4.698], [6.753, 10.15, 0.289], [10.684, 4.795, 1.437], [5.285, 2.942, 10.307], [7.407, 1.134, 11.294], [5.152, 5.784, 10.625], [10.138, 8.453, 10.293]]}}, "run_times": ["melt and quench on the learned potential PET-MAD-S 1.6 (with VASP's single points, to correct its pressure), 6 runs (102 atoms): 4,140 to 12,343 s each on 4 vCPUs (AMD EPYC, Intel Xeon).", "r²SCAN+rVV10 relaxation in VASP, 6 runs (102 atoms): 660 to 1,253 s each on 16 vCPUs (AMD EPYC, Intel Xeon).", "r²SCAN response to a field in VASP, 4 runs (102 atoms): 1,371 to 3,513 s each on 16 vCPUs (AMD EPYC, Intel Xeon).", "r²SCAN+rVV10 force constants in VASP, 4 runs (102 atoms): 1,159 to 1,929 s each on 16 vCPUs (AMD EPYC).", "r²SCAN+rVV10 elastic constants in VASP, 6 runs (102 atoms): 1,982 to 3,328 s each on 16 vCPUs (AMD EPYC, Intel Xeon).", "HSE06 levels in VASP, 4 runs (102 atoms): 207 to 339 s each on 16 vCPUs (AMD EPYC).", "r²SCAN optical spectrum in VASP, 4 runs (102 atoms): 770 to 1,156 s each on 16 vCPUs (AMD EPYC, Intel Xeon).", "r²SCAN response to a field in VASP (again, by damped steps, as the Born charges had missed their sum rule), 2 runs (102 atoms): 1,600 to 3,759 s each on 16 vCPUs (AMD EPYC, Intel Xeon)."]}